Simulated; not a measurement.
{"formula": "CsTlCaCl6", "space_group": "P312", "property": "electric field gradients and quadrupole couplings", "method": {"name": "r²SCAN+rVV10", "program": "dft", "known_error": "In our tests on 74 crystals, 83 quadrupole couplings of various elements lay typically 10% from the measured ones, and within 25% four times in five, though small ones can be far off."}, "notes": ["The gradients are for atoms at rest. Vzz is the tensor's principal value of largest size. A coupling is the size of eQVzz/h, for the isotope's tabulated quadrupole moment Q (Stone, IAEA, INDC(NDS)-0833, 2021).", "Spin–orbit coupling is left out, which can move the gradients at and beside Tl. In our tests it moved some heavy elements' by next to nothing, and Bi's in Bi₂Se₃ by over half.", "We haven't compared a gradient at Tl with measurement, so the known error doesn't cover it.", "The remaining notes are on the crystal's structure and ground state.", "The gap of a halide in r²SCAN+rVV10 is typically 25 to 35% too narrow, by our tests."], "structure": {"cell": {"a": 6.939, "c": 7.551}, "sites": [["Cs", "1a", 0, 0, 0], ["Tl", "1d", "1/3", "2/3", 0.5], ["Ca", "1f", "2/3", "1/3", 0.5], ["Cl", "6l", 0.0132, 0.3801, 0.2977]], "relaxed_in": "r²SCAN+rVV10", "starting_structure": "a calculated one from the Alexandria database"}, "values": {"sites": {"Cs": {"Vzz_1e21_V_per_m2": -4.3, "asymmetry": 0.0, "isotope": "133Cs", "quadrupole_coupling_size_MHz": 0.356, "highest_NQR_line_MHz": 0.076}, "Tl": {"Vzz_1e21_V_per_m2": -1.29, "asymmetry": 0.0}, "Ca": {"Vzz_1e21_V_per_m2": 0.39, "asymmetry": 0.0, "isotope": "43Ca", "quadrupole_coupling_size_MHz": 0.384, "highest_NQR_line_MHz": 0.082}, "Cl": {"Vzz_1e21_V_per_m2": 12.3, "asymmetry": 0.32, "Vzz_axis": "towards a neighbouring Tl", "isotope": "35Cl", "quadrupole_coupling_size_MHz": 24.3, "highest_NQR_line_MHz": 12.3}}}, "ground_state": {"method": "r²SCAN+rVV10", "program": "dft", "energy_above_hull_meV_per_atom": 45, "magnetic_order": "none"}, "notes_on_the_results": {"notes": ["By Löwdin's projections, Cl's p orbital along the axis of Vzz holds 1.67 electrons, and the two across it 1.89 each on average. These counts move charge from anions to cations, so they compare only between sites with like neighbours, and to about 0.03 electron. In our tests such counts followed large changes of a gradient, but not always those of about 10%."]}, "run_times": {"this_property": ["r²SCAN+rVV10 single point with electric field gradients (9 atoms, 150 k-points): 40 s on 4 vCPUs (Intel Xeon).", "r²SCAN+rVV10 single point (9 atoms, 150 k-points): 49 s on 4 vCPUs (Intel Xeon).", "Together these used 5.9 vCPU-minutes."]}}